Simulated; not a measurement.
{"film": "Rh", "face": "Rh(100)", "precursor": "Rh(C2H4)2(acac)", "co_reactants": ["N2H4"], "abbreviations": {"Hacac": "acetylacetone (enol), C5H8O2", "acac": "acetylacetonate, C5H7O2"}, "about": "A calculated cycle of thermal atomic layer deposition (ALD), in growth on one face of the film itself, so it says nothing of nucleation on another material. Its values are calculated, and use a measurement only where they say so. The precursor and the process may never have been tried, and volatility wasn't calculated. * marks an adsorbed species, (g) a gas and (s) a solid. Formulas show which atoms are joined, and no multiple bonds.", "caveat": "In rev-vdW-DF2's tests of this slab with Cl, CO and an adatom, a finer k-mesh than the energies' moved an energy of adsorption by up to 0.01 eV (0.6%), a wider cell (where the site was the same) by 0.007 eV (0.4%), and more held layers by 0.02 eV (1.1%), where the percentages are of those energies' mean size.", "series": ["Thermal ALD on Rh(100) with N2H4, in which the metal's precursor changes", "Thermal ALD on Rh(100) from Rh(C2H4)2(acac), in which the co-reactant changes", "Thermal ALD from Rh(C2H4)2(acac) and N2H4, in which the film or its face changes"], "conditions": "Rh(C2H4)2(acac) at 10 Pa for 2 s, then N2H4 at 100 Pa for 10 s, each followed by 5 s in vacuum.", "method": {"slab": "The slab was cut from the crystal at rev-vdW-DF2's lattice (a = 3.811 Å), and is 7.6 Å thick, with its lowest 60% of atoms held. In rev-vdW-DF2 its surface energy is 14% above that of the lowest face that was tried, (111).", "dft": "Plane-wave PAW DFT in our DFT code. Each adsorbed fragment and each step was calculated alone on a slab about 11 to 14 Å wide. Learned potentials proposed poses and paths, and rev-vdW-DF2 gave the structures and the adsorbates' harmonic vibrations. r²SCAN+rVV10, optB88-vdW and RPBE are single points on those. optB88-vdW is close kin to rev-vdW-DF2, so their agreement shows little. RPBE has no dispersion, and can leave a molecule unbound on those structures, which acts as a false barrier to its landing, so its kinetics means little for bulky precursors.", "network": "The steps were listed by rule: the loss of each ligand, the scissions of small fragments, chosen transfers of H and of ligands, and the ways to volatile products. A step outside that list may be faster. A metal complex or silane that any of our cycles doses is taken only in the pose in which it lands, even where a step makes it on the face. Some have a form that is lower by 0.2 to about 2 eV, so such a step can be far too slow. A larger ligand breaks down only by the one or two routes that a rough search with the learned potential PET-MAD found easiest, and takes H in one order. That choice matters: for one Ru precursor, adding other cycles' carbon fragments cut the growth 7 to 600 times, and the precursor's own deposition thousands of times.", "rates": "Harmonic transition-state theory, on the adsorbates' own modes less a saddle's lowest, with those under 50 cm⁻¹ raised to that, and ideal gases with their full entropy. There's no tunnelling, and equivalent paths count once. Diffusion and a molecule's landing in its adsorbed state are assumed to have no barrier. An atom joins or leaves a solid, with no barrier, as a bare adatom. On a flat face a lone one usually lies well above the solid, so the last ligand may leave more easily at a real step or island. A metal atom can also do so with one of the face's O, as at a kink, and in a further run with one halogen. Either can give etching, which may or may not be real. Where DFT's layers of a compound film's own elements, or of Al or Zn, gather into islands, atoms also pass straight between those and the solids, which can speed etching as well as growth, though a step's values are a lone adatom's. Other atoms first have to leave theirs.", "simulation": "Our own mean-field rate equations, with 15 sites a nm² and nothing fitted to measurements, ran from the clean face for up to 100 cycles. Residues can go on building up for thousands, so even a growth that isn't marked as still changing may later fall, or stop. By-products never return, one with a metal, Si or B but no C or H leaves no faster than its vapour pressure in that functional allows (where it isn't also a reactant, and the calculated solids and 100 Pa of O2 can make it up; RPBE's is often many powers of ten above the others', and can give false etching), and the face keeps its structure. In a cycle, residues stay on top and block the face, and a solid that their chemical potentials favour is only noted. The precursor was also run by itself, on the steps that all its cycles on this face share, and once more with its metal's carbides, nitrides, oxides and phosphides free to grow and one atomic layer of the film within reach. Any carbon of its own can also become graphite, with no barrier, in a third such run, and in no other. In those three its own O, and its N except on a nitride, are crowded as its other fragments are. No other solid has a surface of its own, so the model can miss the growth of an oxide that ends a real window. The cycles ended sooner only where they repeated exactly, or were very slow to integrate. Any others are marked as still changing if their deposit varied by over 5% plus 0.005 atoms a nm² in the last 30, unless they swing. A swing's mean can depend on the time steps. Bare foreign adatoms that are under 1e-20 a site name no solid, unless the face also holds islands of them, or bare carbon chains.", "crowding": "A fragment's binding weakens as in DFT's layers of it, or of one with the same two or more atoms other than H, and steeply beyond the densest, which a small cell can make too sharp for a large ligand. Any other, and NH3, is raised by the layer's spreading pressure times its van der Waals footprint, and if it's volatile by at most its binding. Any attraction in DFT's layers is left out, unless single atoms gather into islands. A gas with a calculated vapour pressure counts as volatile above 1e-4 Pa, a sharp switch that can itself start or stop the growth. Only this cycle's own layers lend their curves, so another cycle on this face may crowd the same fragment differently. A molecule that may lie on top of the layer takes almost no room, so one that evaporates slowly can pile up past a layer. A metal complex's saddle is raised as its reactants are, and any other by the mean of its two sides. There are no hydrogen bonds between unlike species, so NH3 and H2O are hindered too much. In 5678 of our rev-vdW-DF2 calculations of a fragment or a saddle in a layer of another, made after this rule was chosen, the mean rise was 0.52 eV, and 0.80 eV by this rule, whose mean error was 0.50 eV (77% of the rises' mean size). 40% of those layers were of O, CO, Cl or F, and 75% on pure metals. A full layer can jam, since a step's products need their whole size in it, which can give a false lack of growth. Growth can be very sensitive to those sizes: making one residue 7% smaller cut one cycle's a hundredfold, and giving fragments that differ only in H their own sizes, in place of one, moved some onsets by over 200 K, in several functionals alike. The model also assumes that H crowds only H, that bare metal atoms crowd only each other, that a co-reactant's own O, N, halogen, Si, B, Al or Zn species crowd only each other (but for O beside a halide or oxide precursor), and that all the rest crowd each other. In DFT's layers those groups do crowd each other. The assumption stands in for a real layer's defects and for reactions on top of it, so the groups' amounts can add up to more than a real face holds. One further run has a single group. Where a layer was calculated in two cells, and its lone fragment binds more strongly in the wider one than in the narrower, that gain is left out, as is any smaller repulsion."}, "checks_against_measurements": ["This model missed our pass mark against published processes (70% of each outcome right, and temperatures within 50 K, better than guessing their median and 75% in order). So did an earlier version, whose cases guided its changes. It ran at its own doses, on flat faces, and is fitted to no case, but wasn't built blind to any. Growth counted, self-limited or not, at any temperature that the paper tried, unless one foreign solid stayed favoured. The figures are rev-vdW-DF2's. Its new cases are too few for a pass. Of 6 processes that grew the metal, it grew it in 3, but all of those are just old cases with one more dose. In 6 that grew an oxide or a nitride, it grew no metal, but nothing else either. For 7 precursors, its temperatures of decomposition were a mean 219 K from the published ones (42% of the absolute temperature; +162 K with its sign), or 120 K (23%; +40 K) if their carbon can become graphite, against 85 K for guessing their median. Many of the published ones are only upper bounds, and one is disputed. On the old cases, which are no test of the changes, it grew the metal in 19 of the 24 that did (RPBE in 4, and rev-vdW-DF2 in 2 if every adsorbate crowds every other), and wrongly in 3 of the 11 that didn't. It was off by 78 K (16%; +58 K) in 18 lowest reported temperatures of growth, against 47 K for guessing, and by 267 K (50%; +255 K) in 8 of decomposition, or 126 K (24%; +37 K) with graphite, against 86 K. Temperatures outside 50 to 650 °C count as those ends, and without graphite 9 of the 15 precursors didn't decompose below 650 °C. Most of the processes that grew the metal burn the ligands of Ru, Rh or Ir, and none confirms the model's growth from a chloride, or of a silicide or an aluminide.", "The model also missed our pass mark on published processes for Co, Cu, Ni, Pt, W and four nitrides, with no silicide or aluminide among them. They were listed beforehand, but the model was then changed after runs on closely related cycles, and a few weren't calculated. In rev-vdW-DF2 it grew the metal in 13 of 15 that did (7 if every adsorbate crowds every other, and 4 in RPBE), though two of those were only a Cu precursor's own decomposition. The count stayed at 13 until more of nitrogen's steps were added, which made it 14, but that came after these results had been seen, so the gain is no test. It grew the metal in just 2 of 12 more that had been set aside as poorer tests. It grew a conducting nitride in 2 of 10 that did, and only from 450 °C. Of 28 that gave an oxide, another nitride or nothing, it wrongly grew the conductor in 11 (4 with that crowding), and nothing in 14. With O₂ or O₃ as the only co-reactant, all 12 processes of Co, Cu, Ni and W really gave oxides, but it gave the metal in 7. It was off by a mean 122 K (23% of the absolute temperature; +89 K with its sign) in 11 lowest reported temperatures of growth, most of all on the nitrides, against 79 K for guessing their median. In 11 temperatures of decomposition, many only bounds and none on Cu or Ni, it was off by 264 K (51%; +264 K), or 135 K (26%; +84 K) with graphite, against 66 K. Those figures count as 650 °C the 2 that didn't grow below that, and the 7 that didn't decompose (1 with graphite).", "Against the tabulated enthalpies of 26 whole reactions of 12 precursors (halides, carbonyls and RuO₄), for each molecule of precursor, the mean absolute error was 1.57 eV (47% of the mean size) in rev-vdW-DF2, 1.59 (47%) in r²SCAN+rVV10, 1.94 (57%) in optB88-vdW and 1.76 (52%) in RPBE. Every one was too far uphill in every method, so the methods' spread doesn't show this error. VASP repeated three of them in all but RPBE, and was a further 0.05 to 0.36 eV uphill (2% to 13% of the error). In rev-vdW-DF2, 93 differences between them of over 0.3 eV (5.1 on average) were 15% off, and 95% had the right sign. So rev-vdW-DF2 missed our pass mark (0.5 eV and 15%). For 3 that burn two precursors' ligands, the mean absolute error was 5.53 eV (8.9% of the mean size) in rev-vdW-DF2, 4.46 (7.1%) in r²SCAN+rVV10, 5.67 (9.1%) in optB88-vdW and 4.88 (7.8%) in RPBE. So rev-vdW-DF2 missed our pass mark (the same).", "Against 15 barriers of small molecules on Ru, Rh, Ir and NiAl, derived from measurements (three are those of functionals that match molecular beams, one of them RPBE), the mean absolute error was 0.41 eV (46% of the mean size) in rev-vdW-DF2, 0.50 (55%) in r²SCAN+rVV10, 0.35 (39%) in optB88-vdW and 0.16 (18%) in RPBE. On average rev-vdW-DF2 put the 7 from the gas 0.56 eV (77%) too low, the 5 splittings on the surface 0.29 eV (31%) too low and the 3 recombinations 0.28 eV (22%) too high. In rev-vdW-DF2, 29 differences between them of over 0.2 eV (0.87 on average) were 58% off, and 86% had the right sign. So rev-vdW-DF2 missed our pass mark (0.2 eV and 25%, with differences under 50% off and 85% right in sign). RPBE met it. Trends between faces are barely tested. No measured case had a halogen, a precursor or a large ligand, or was on Mo or a silicide.", "Against 9 binding energies of H, O and small molecules on Ru, Rh and Ir, derived from measurements, the mean absolute error was 0.33 eV (29% of the mean size) in rev-vdW-DF2, 0.49 (43%) in r²SCAN+rVV10, 0.33 (29%) in optB88-vdW and 0.29 (25%) in RPBE. In rev-vdW-DF2, all of them were too strong. RPBE's error is mostly that of NH₃ and two alkanes, which it binds too weakly or not at all. In rev-vdW-DF2, 7 differences between them of over 0.2 eV (0.61 on average) were 25% off, and 100% had the right sign. So rev-vdW-DF2 missed our pass mark (0.2 eV and 25%, with differences under 50% off and 85% right in sign). Trends between faces are barely tested. No measured case had a halogen, a precursor or a large ligand, or was on Mo or a compound."], "this_network": {"fragments": 66, "steps": {"with a saddle": 103, "with no saddle on their lowest proposed path": 1}, "layers": 18}, "how_steps_are_given": "Each functional's list is the reaction energy and the barrier (electronic, in eV), and log10 of the rate constant per second at 200, 300 and 400 °C. All are for the bare face, and count from reactants that lie apart, so crowding changes them. A rate is the constant times each reactant's coverage, and a landing's is for one site at its dose's pressure. The bonds and the prefactor are rev-vdW-DF2's, and the prefactor goes with the electronic barrier at 300 °C. The lists of fastest steps rank only scissions, chosen transfers and desorption, and not additions or most other reverse steps, which may be faster.", "cycle": {"simulation": "rev-vdW-DF2's at 400 °C", "outcome": "self-limited growth", "its last cycle's balance for each Rh atom, to two figures, without traces but with side reactions, which an endless supply of gas can make huge": "Rh(C2H4)2(acac)(g) + 160000 N2H4(g) → Rh(s) + 0.33 C2H4(g) + 0.11 NHNH(g) + 6.3 HCN(g) + 2 CO(g) + 320000 H2(g) + 160000 N2(g) + 90 NH3(g)", "route": "One closed route along that cycle's net flows, for one unit of Rh. Others run beside it, so its net reaction needn't be the balance.", "net": {"reaction": "Rh(C2H4)2(acac)(g) + 7/2 N2H4(g) → Rh(s) + 7 HCN(g) + 2 CO(g) + 11 H2(g)", "electronic energy, and free energy at 200, 300 and 400 °C with each gas at 1 bar, in eV": {"rev-vdW-DF2": [11.25, -1.9, -4.03, -6.18], "r²SCAN+rVV10": [12.92, -0.22, -2.35, -4.51], "optB88-vdW": [10.51, -2.64, -4.77, -6.92], "RPBE": [9.52, -3.62, -5.75, -7.91]}, "agreement": "The functionals agree on the sign at 300 °C, where they differ by up to 3.40 eV, or 80% of its mean size.", "by_other_methods": {"about": "Enthalpy at 298 K, partly from measurement. The gases and the solid's free atoms are in each method, in Gaussians, with rev-vdW-DF2's vibrations. The atoms condense by their elements' measured enthalpies of sublimation (CRC Handbook, 2000), and a compound forms from its elements in rev-vdW-DF2. It has no spin–orbit coupling, whose lowering of a heavy atom would put deposition further downhill. No rate or simulation uses it. Against the tabulated enthalpies of 12 reductions of gaseous halides and oxides by H₂, the mean absolute error was 0.46 eV (20% of the mean size) in ωB97M-V, 0.55 (23%) in ωB97M(2) and 0.35 (15%) in CCSD(T). So ωB97M-V missed our pass mark (0.5 eV and 15%). On the 26 reactions by which the slabs' methods were checked, the mean absolute error was 0.72 eV (21% of the mean size) in ωB97M-V, 0.85 (25%) in ωB97M(2) and 0.32 (9.4%) in CCSD(T). On the 3 that burn ligands, the mean absolute error was 1.68 eV (2.7% of the mean size) in ωB97M-V, 1.68 (2.7%) in ωB97M(2) and 0.32 (2.1%) in CCSD(T) (on the 1 that gave a value). No scored case had Rh or Ir.", "enthalpy_at_25_°C_eV": {"CCSD(T)": 6.28, "ωB97M-V": 7.24, "ωB97M(2)": 6.92}}}, "doses": [{"dose": "Rh(C2H4)2(acac)", "sum": "Rh(C2H4)2(acac)(g) → Rh(s) + 2 CO(g) + 15/2 H2(g) + 7 C*", "steps": [{"step": "Rh(C2H4)2(acac)(g) → Rh(C2H4)2(acac)*", "rev-vdW-DF2": [-3.04, 0.0, 3.7, 3.7, 3.6], "r²SCAN+rVV10": [-3.74, 0.0, 3.7, 3.7, 3.6], "optB88-vdW": [-2.97, 0.0, 3.7, 3.7, 3.6], "RPBE": [-0.08, 0.0, -2.0, -2.2, -2.3]}, {"step": "Rh(C2H4)2(acac)* → Rh(C2H4)(acac)* + C2H4*", "note": "Its top is the highest of several saddles.", "rev-vdW-DF2": [-0.91, 0.12, 11.8, 12.0, 12.2], "r²SCAN+rVV10": [-0.93, 0.16, 11.4, 11.7, 11.9], "optB88-vdW": [-0.92, 0.1, 12.0, 12.2, 12.4], "RPBE": [-1.07, 0.14, 11.7, 11.9, 12.1], "bonds_at_the_saddle": "Rh–C 2.13 Å", "log10_prefactor": 13.1}, {"step": "Rh(C2H4)(acac)* → Rh(C2H4)* + acac*", "rev-vdW-DF2": [0.17, 0.47, 8.1, 9.0, 9.6], "r²SCAN+rVV10": [0.22, 0.44, 8.4, 9.2, 9.8], "optB88-vdW": [0.16, 0.46, 8.3, 9.1, 9.7], "RPBE": [-0.02, 0.5, 7.7, 8.7, 9.3], "bonds_at_the_saddle": "Rh–O 2.85 Å", "log10_prefactor": 13.1}, {"step": "acac* → CH3C(O)CHC(CH2)O* + H*", "rev-vdW-DF2": [-0.43, 0.29, 10.1, 10.4, 10.6], "r²SCAN+rVV10": [-0.61, 0.18, 11.2, 11.3, 11.4], "optB88-vdW": [-0.36, 0.39, 9.0, 9.5, 9.8], "RPBE": [-0.03, 0.65, 6.2, 7.2, 7.9], "bonds_at_the_saddle": "C–H 1.43 Å", "log10_prefactor": 12.9}, {"step": "CH3C(O)CHC(CH2)O* → CH2C(O)CHC(CH2)O* + H*", "rev-vdW-DF2": [-0.44, 0.26, 11.3, 11.6, 11.8], "r²SCAN+rVV10": [-0.57, 0.2, 12.0, 12.2, 12.3], "optB88-vdW": [-0.39, 0.34, 10.5, 10.9, 11.2], "RPBE": [-0.29, 0.38, 10.1, 10.6, 10.9], "bonds_at_the_saddle": "C–H 1.41 Å", "log10_prefactor": 13.9}, {"step": "CH2C(O)CHC(CH2)O* → CH2C(O)CHC(CH)O* + H*", "rev-vdW-DF2": [0.24, 0.77, 6.3, 7.6, 8.4], "r²SCAN+rVV10": [0.24, 0.81, 6.0, 7.2, 8.1], "optB88-vdW": [0.32, 0.86, 5.4, 6.8, 7.8], "RPBE": [0.25, 0.78, 6.3, 7.5, 8.4], "bonds_at_the_saddle": "C–H 1.61 Å", "log10_prefactor": 14.3}, {"step": "CH2C(O)CHC(CH)O* → CH2C(O)CHC(C)O* + H*", "rev-vdW-DF2": [-0.04, 0.64, 8.2, 9.2, 9.9], "r²SCAN+rVV10": [-0.04, 0.69, 7.6, 8.7, 9.5], "optB88-vdW": [0.03, 0.71, 7.4, 8.6, 9.4], "RPBE": [-0.2, 0.48, 9.8, 10.6, 11.1], "bonds_at_the_saddle": "C–H 1.42 Å", "log10_prefactor": 14.8}, {"step": "CH2C(O)CHC(C)O* → CH2C(O)CHCO* + C*", "rev-vdW-DF2": [-1.03, 0.89, 4.2, 5.8, 6.9], "r²SCAN+rVV10": [-1.3, 0.89, 4.2, 5.8, 6.9], "optB88-vdW": [-0.93, 0.95, 3.6, 5.3, 6.5], "RPBE": [-0.67, 1.0, 3.0, 4.8, 6.1], "bonds_at_the_saddle": "C–C 1.82 Å", "log10_prefactor": 13.6}, {"step": "CH2C(O)CHCO* → CHC(O)CHCO* + H*", "rev-vdW-DF2": [0.38, 0.96, 4.5, 6.1, 7.2], "r²SCAN+rVV10": [0.39, 1.02, 3.9, 5.6, 6.7], "optB88-vdW": [0.45, 1.05, 3.6, 5.3, 6.5], "RPBE": [0.35, 0.94, 4.8, 6.3, 7.3], "bonds_at_the_saddle": "C–H 1.59 Å", "log10_prefactor": 14.5}, {"step": "CHC(O)CHCO* → CC(O)CHCO* + H*", "rev-vdW-DF2": [0.04, 0.68, 7.7, 8.8, 9.6], "r²SCAN+rVV10": [0.02, 0.72, 7.3, 8.5, 9.3], "optB88-vdW": [0.1, 0.74, 7.0, 8.3, 9.1], "RPBE": [-0.12, 0.53, 9.3, 10.1, 10.7], "bonds_at_the_saddle": "C–H 1.46 Å", "log10_prefactor": 14.8}, {"step": "CC(O)CHCO* → OCCHCO* + C*", "rev-vdW-DF2": [-0.56, 0.8, 5.5, 7.0, 8.0], "r²SCAN+rVV10": [-0.67, 0.82, 5.3, 6.8, 7.9], "optB88-vdW": [-0.52, 0.84, 5.2, 6.7, 7.8], "RPBE": [-0.46, 0.9, 4.5, 6.1, 7.3], "bonds_at_the_saddle": "C–C 2.14 Å", "log10_prefactor": 14.0}, {"step": "OCCHCO* → CHCO* + CO*", "rev-vdW-DF2": [-0.97, 0.23, 11.4, 11.8, 12.1], "r²SCAN+rVV10": [-0.96, 0.31, 10.6, 11.2, 11.5], "optB88-vdW": [-0.96, 0.26, 11.1, 11.6, 11.9], "RPBE": [-1.18, 0.07, 13.0, 13.1, 13.1], "bonds_at_the_saddle": "C–C 1.78 Å", "log10_prefactor": 13.9}, {"step": "Rh(C2H4)* → Rh* + C2H4*", "rev-vdW-DF2": [0.1, 8.7, 9.4, 9.8], "r²SCAN+rVV10": [0.07, 0.32, 9.3, 9.8, 10.2], "optB88-vdW": [0.1, 0.38, 8.6, 9.3, 9.7], "RPBE": [0.33, 0.65, 5.8, 6.9, 7.7], "bonds_at_the_saddle": "Rh–C 3.19 Å", "log10_prefactor": 12.6}, {"step": "C2H4* → CH2CH* + H*", "times": "2", "rev-vdW-DF2": [-0.2, 0.38, 10.0, 10.4, 10.7], "r²SCAN+rVV10": [-0.32, 0.3, 10.9, 11.2, 11.4], "optB88-vdW": [-0.06, 0.52, 8.5, 9.2, 9.7], "RPBE": [0.02, 0.57, 8.0, 8.8, 9.3], "bonds_at_the_saddle": "C–H 1.56 Å", "log10_prefactor": 13.8}, {"step": "CHCO* → CO* + CH*", "rev-vdW-DF2": [-1.21, 0.3, 10.0, 10.5, 10.9], "r²SCAN+rVV10": [-1.34, 0.27, 10.3, 10.7, 11.1], "optB88-vdW": [-1.17, 0.36, 9.4, 10.0, 10.4], "RPBE": [-1.23, 0.3, 10.0, 10.5, 10.8], "bonds_at_the_saddle": "C–C 1.59 Å", "log10_prefactor": 13.1}, {"step": "CH2CH* → C2H2* + H*", "times": "2", "rev-vdW-DF2": [-0.6, 0.1, 12.7, 12.8, 12.9], "r²SCAN+rVV10": [-0.66, 0.09, 12.8, 12.9, 12.9], "optB88-vdW": [-0.59, 0.12, 12.4, 12.6, 12.7], "RPBE": [-0.56, 0.12, 12.5, 12.6, 12.7], "bonds_at_the_saddle": "C–H 1.51 Å", "log10_prefactor": 13.6}, {"step": "C2H2* → CHC* + H*", "times": "2", "rev-vdW-DF2": [0.09, 6.3, 7.5, 8.4], "r²SCAN+rVV10": [-0.01, 0.75, 6.7, 7.9, 8.7], "optB88-vdW": [0.17, 0.86, 5.4, 6.9, 7.9], "RPBE": [0.16, 0.84, 5.7, 7.1, 8.1], "bonds_at_the_saddle": "C–H 1.54 Å", "log10_prefactor": 14.5}, {"step": "CHC* → CH* + C*", "times": "2", "rev-vdW-DF2": [-0.84, 1.13, 1.2, 3.2, 4.6], "r²SCAN+rVV10": [-0.97, 1.11, 1.4, 3.4, 4.8], "optB88-vdW": [-0.72, 1.21, 0.3, 2.5, 4.0], "RPBE": [-0.74, 1.21, 0.4, 2.5, 4.1], "bonds_at_the_saddle": "C–C 1.92 Å", "log10_prefactor": 13.1}, {"step": "CO* → CO(g)", "times": "2", "rev-vdW-DF2": [2.12, 2.12, -6.1, -2.3, 0.3], "r²SCAN+rVV10": [2.33, 2.33, -8.4, -4.2, -1.3], "optB88-vdW": [2.06, 2.06, -5.5, -1.8, 0.7], "RPBE": [1.66, 1.66, -1.3, 1.7, 3.7], "log10_prefactor": 16.3}, {"step": "CH* → C* + H*", "times": "3", "rev-vdW-DF2": [-0.2, 0.64, 7.6, 8.6, 9.3], "r²SCAN+rVV10": [-0.31, 0.61, 8.0, 9.0, 9.6], "optB88-vdW": [-0.14, 0.74, 6.7, 7.8, 8.7], "RPBE": [-0.11, 0.73, 6.7, 7.9, 8.7], "bonds_at_the_saddle": "C–H 1.39 Å", "log10_prefactor": 14.3}, {"step": "2 H* → H2*, with no saddle by assumption", "times": "15/2", "note": "Many starts of H2* fell apart as they relaxed on the learned potential PET-MAD, so the simulation lets it split and rejoin with no saddle, beside any path that has one. DFT didn't test that.", "reaction_energy_eV": {"rev-vdW-DF2": 0.99, "r²SCAN+rVV10": 1.2, "optB88-vdW": 0.89, "RPBE": 0.8}}, {"step": "H2* → H2(g)", "times": "15/2", "rev-vdW-DF2": [0.05, 0.05, 11.3, 11.2, 11.2], "r²SCAN+rVV10": [0.08, 0.08, 11.0, 11.0, 11.0], "optB88-vdW": [0.07, 0.07, 11.1, 11.1, 11.1], "RPBE": [-0.05, 0.0, 12.4, 12.1, 11.9], "log10_prefactor": 11.7}, {"step": "Rh* → Rh(s)", "reaction_energy_eV": {"rev-vdW-DF2": -0.83, "r²SCAN+rVV10": -0.84, "optB88-vdW": -0.76, "RPBE": -0.67}}]}, {"dose": "N2H4", "sum": "7/2 N2H4(g) + 7 C* → 7 HCN(g) + 7/2 H2(g)", "steps": [{"step": "N2H4(g) → N2H4*", "times": "7/2", "rev-vdW-DF2": [-1.68, 0.0, 5.2, 5.1, 5.1], "r²SCAN+rVV10": [-1.89, 0.0, 5.2, 5.1, 5.1], "optB88-vdW": [-1.65, 0.0, 5.2, 5.1, 5.1], "RPBE": [-0.76, 0.0, 5.2, 5.1, 5.1]}, {"step": "N2H4* → NH2NH* + H*", "times": "7/2", "rev-vdW-DF2": [-0.39, 0.78, 6.8, 7.9, 8.7], "r²SCAN+rVV10": [-0.5, 0.8, 6.6, 7.7, 8.5], "optB88-vdW": [-0.36, 0.82, 6.4, 7.5, 8.4], "RPBE": [-0.23, 0.87, 5.8, 7.1, 8.0], "bonds_at_the_saddle": "N–H 1.52 Å", "log10_prefactor": 14.7}, {"step": "NH2NH* → NHNH* + H*", "times": "7/2", "rev-vdW-DF2": [-0.76, 0.62, 8.0, 8.9, 9.5], "r²SCAN+rVV10": [-0.84, 0.62, 8.0, 8.9, 9.5], "optB88-vdW": [-0.71, 0.68, 7.4, 8.4, 9.1], "RPBE": [-0.63, 0.73, 6.8, 7.9, 8.7], "bonds_at_the_saddle": "N–H 1.39 Å", "log10_prefactor": 14.3}, {"step": "NHNH* → 2 NH*", "times": "7/2", "rev-vdW-DF2": [-1.05, 0.84, 5.3, 6.8, 7.8], "r²SCAN+rVV10": [-1.18, 0.91, 4.7, 6.2, 7.3], "optB88-vdW": [-1.01, 0.8, 5.8, 7.1, 8.1], "RPBE": [-0.93, 0.84, 5.4, 6.8, 7.8], "bonds_at_the_saddle": "N–N 2.06 Å", "log10_prefactor": 14.2}, {"step": "NH* → H* + N*", "times": "7", "rev-vdW-DF2": [0.2, 1.38, 0.4, 2.7, 4.3], "r²SCAN+rVV10": [0.18, 1.46, -0.4, 2.0, 3.8], "optB88-vdW": [0.23, 1.43, -0.1, 2.3, 4.0], "RPBE": [0.2, 1.39, 0.3, 2.6, 4.3], "bonds_at_the_saddle": "N–H 1.49 Å", "log10_prefactor": 14.9}, {"step": "C* + N* → CN*", "times": "7", "rev-vdW-DF2": [0.56, 2.21, -10.8, -6.7, -3.8], "r²SCAN+rVV10": [0.61, 2.33, -12.1, -7.8, -4.7], "optB88-vdW": [0.42, 2.18, -10.5, -6.5, -3.6], "RPBE": [0.42, 2.14, -10.1, -6.1, -3.3], "bonds_at_the_saddle": "C–N 1.87 Å", "log10_prefactor": 12.7}, {"step": "CN* + H* → HCN*", "times": "7", "rev-vdW-DF2": [0.09, 0.72, 5.1, 6.4, 7.4], "r²SCAN+rVV10": [0.23, 4.3, 5.8, 6.9], "optB88-vdW": [0.06, 0.73, 4.9, 6.3, 7.3], "RPBE": [0.06, 0.72, 5.1, 6.4, 7.4], "bonds_at_the_saddle": "C–H 1.50 Å", "log10_prefactor": 12.7}, {"step": "HCN* → HCN(g)", "times": "7", "rev-vdW-DF2": [2.2, 2.2, -6.0, -2.0, 0.8], "r²SCAN+rVV10": [2.47, 2.47, -8.9, -4.4, -1.2], "optB88-vdW": [2.07, 2.07, -4.7, -0.9, 1.7], "RPBE": [1.39, 1.39, 2.6, 5.1, 6.8], "log10_prefactor": 17.3}, {"step": "2 H* → H2*, with no saddle by assumption", "times": "7/2", "values": "as above"}, {"step": "H2* → H2(g)", "times": "7/2", "values": "as above"}]}]}, "competing_reactions": {"fastest_steps_of_each_reactant_and_ligand": {"Rh(C2H4)2(acac)*": [{"step": "Rh(C2H4)2(acac)* → Rh(C2H4)(acac)* + C2H4*", "values": "as above"}, {"step": "Rh(C2H4)2(acac)* → Rh(CH3C(O)CHC(CH2)O)(C2H4)2* + H*", "rev-vdW-DF2": [-0.5, 0.56, 8.1, 8.9, 9.5], "r²SCAN+rVV10": [-0.6, 0.5, 8.8, 9.4, 9.9], "optB88-vdW": [-0.47, 0.63, 7.3, 8.3, 8.9], "RPBE": [-0.35, 0.7, 6.7, 7.7, 8.5], "bonds_at_the_saddle": "C–H 1.49 Å", "log10_prefactor": 13.8}, {"step": "Rh(C2H4)2(acac)* → Rh(C2H4)2* + acac*", "note": "Its top is the highest of several saddles.", "rev-vdW-DF2": [-0.73, 5.9, 7.3, 8.3], "r²SCAN+rVV10": [-0.75, 0.91, 4.6, 6.3, 7.4], "optB88-vdW": [-0.7, 0.76, 6.3, 7.6, 8.6], "RPBE": [-0.92, 0.54, 8.6, 9.5, 10.2], "bonds_at_the_saddle": "Rh–O 3.25 Å", "log10_prefactor": 14.3}, {"step": "Rh(C2H4)2(acac)* → Rh(C2H4)2(acac)(g)", "rev-vdW-DF2": [3.04, 3.04, -12.9, -7.2, -3.1], "r²SCAN+rVV10": [3.74, 3.74, -20.3, -13.3, -8.4], "optB88-vdW": [2.97, 2.97, -12.1, -6.5, -2.6], "RPBE": [0.08, 0.08, 13.0, 13.1, 13.1], "log10_prefactor": 19.6}], "N2H4*": [{"step": "N2H4* → 2 NH2*", "rev-vdW-DF2": [-1.85, 0.42, 9.9, 10.6, 11.0], "r²SCAN+rVV10": [-2.01, 0.52, 8.8, 9.7, 10.3], "optB88-vdW": [-1.88, 10.5, 11.0, 11.4], "RPBE": [-1.78, 0.36, 10.5, 11.0, 11.4], "bonds_at_the_saddle": "N–N 1.99 Å", "log10_prefactor": 14.2}, {"step": "acac* + N2H4* → Hacac* + NH2NH*", "rev-vdW-DF2": [-0.42, 0.39, 8.9, 9.4, 9.8], "r²SCAN+rVV10": [-0.47, 0.42, 8.6, 9.2, 9.6], "optB88-vdW": [0.39, 9.0, 9.5, 9.8], "RPBE": [-0.22, 0.57, 7.0, 7.9, 8.5], "bonds_at_the_saddle": "N–H 1.59 Å, O–H 1.09 Å", "log10_prefactor": 12.9}, {"step": "N2H4* → NH2NH* + H*", "values": "as above"}, {"step": "N2H4* → N2H4(g)", "rev-vdW-DF2": [1.68, 1.68, 0.0, 3.0, 5.0], "r²SCAN+rVV10": [1.89, 1.89, -2.2, 1.1, 3.4], "optB88-vdW": [1.65, 1.65, 0.3, 3.2, 5.2], "RPBE": [0.76, 0.76, 9.9, 11.1, 11.9], "log10_prefactor": 17.7}], "C2H4*": [{"step": "C2H4* → CH2CH* + H*", "values": "as above"}, {"step": "C2H4* → C2H4(g)", "rev-vdW-DF2": [1.43, 1.43, 1.3, 3.9, 5.6], "r²SCAN+rVV10": [1.67, 1.67, -1.2, 1.8, 3.9], "optB88-vdW": [1.4, 1.4, 1.7, 4.2, 5.9], "RPBE": [0.66, 0.66, 9.5, 10.6, 11.4], "log10_prefactor": 16.5}, {"step": "C2H4* → 2 CH2*", "rev-vdW-DF2": [0.19, 1.16, 1.0, 3.0, 4.4], "r²SCAN+rVV10": [-0.02, 1.15, 1.1, 3.1, 4.5], "optB88-vdW": [0.45, 1.23, 0.2, 2.4, 3.9], "RPBE": [0.47, 1.29, -0.3, 1.9, 3.5], "bonds_at_the_saddle": "C–C 2.04 Å", "log10_prefactor": 13.2}], "acac*": [{"step": "acac* → CH3C(O)CHC(CH2)O* + H*", "values": "as above"}, {"step": "acac* + N2H4* → Hacac* + NH2NH*", "values": "as above"}]}, "the_precursor_alone": {"about": "One dose and purge of the precursor on the clean face at 400 °C, in rev-vdW-DF2's simulation.", "gases_given_off_less_taken_up_per_nm2": {"H2(g)": 9.6, "CO(g)": 2.9, "Rh(C2H4)2(acac)(g)": -1.4, "C2H4(g)": 0.54}, "left_on_each_nm2": {"C*": 8.9}, "one_of_its_routes": "Rh(C2H4)2(acac)(g) → Rh(s) + 2 C2H4(g) + 2 CO(g) + 7/2 H2(g) + 3 C*", "steps": [{"step": "Rh(C2H4)2(acac)(g) → Rh(C2H4)2(acac)*", "values": "as above"}, {"step": "Rh(C2H4)2(acac)* → Rh(C2H4)(acac)* + C2H4*", "values": "as above"}, {"step": "Rh(C2H4)(acac)* → Rh(C2H4)* + acac*", "values": "as above"}, {"step": "acac* → CH3C(O)CHC(CH2)O* + H*", "values": "as above"}, {"step": "CH3C(O)CHC(CH2)O* → CH2C(O)CHC(CH2)O* + H*", "values": "as above"}, {"step": "CH2C(O)CHC(CH2)O* → CH2C(O)CHC(CH)O* + H*", "values": "as above"}, {"step": "CH2C(O)CHC(CH)O* → CH2C(O)CHC(C)O* + H*", "values": "as above"}, {"step": "CH2C(O)CHC(C)O* → CH2C(O)CHCO* + C*", "values": "as above"}, {"step": "CH2C(O)CHCO* → CHC(O)CHCO* + H*", "values": "as above"}, {"step": "CHC(O)CHCO* → CC(O)CHCO* + H*", "values": "as above"}, {"step": "CC(O)CHCO* → OCCHCO* + C*", "values": "as above"}, {"step": "OCCHCO* → CHCO* + CO*", "values": "as above"}, {"step": "Rh(C2H4)* → Rh* + C2H4*", "values": "as above"}, {"step": "CHCO* → CO* + CH*", "values": "as above"}, {"step": "C2H4* → C2H4(g)", "times": "2", "values": "as above"}, {"step": "CO* → CO(g)", "times": "2", "values": "as above"}, {"step": "CH* → C* + H*", "values": "as above"}, {"step": "2 H* → H2*, with no saddle by assumption", "times": "7/2", "values": "as above"}, {"step": "H2* → H2(g)", "times": "7/2", "values": "as above"}, {"step": "Rh* → Rh(s)", "values": "as above"}]}, "by_thermodynamics": {"about": "Each reactant's most favourable overall reaction by itself or with the film, whatever its rate, among the calculated solids and this network's gases, by rev-vdW-DF2's free energy at 300 °C.", "Rh(C2H4)2(acac)": {"reaction": "Rh(C2H4)2(acac)(g) → Rh(s) + 17/4 C(s) + CO2(g) + 15/4 CH4(g)", "electronic energy, and free energy at 200, 300 and 400 °C with each gas at 1 bar, in eV": {"rev-vdW-DF2": [-3.92, -6.36, -6.82, -7.26], "r²SCAN+rVV10": [-3.89, -6.33, -6.79, -7.23], "optB88-vdW": [-3.87, -6.32, -6.78, -7.22], "RPBE": [-3.81, -6.25, -6.71, -7.15]}, "agreement": "The functionals agree on the sign at 300 °C, where they differ by up to 0.11 eV, or 2% of its mean size."}, "N2H4": {"reaction": "N2H4(g) → 2 H2(g) + N2(g)", "electronic energy, and free energy at 200, 300 and 400 °C with each gas at 1 bar, in eV": {"rev-vdW-DF2": [-0.21, -1.88, -2.13, -2.38], "r²SCAN+rVV10": [-0.06, -1.73, -1.98, -2.23], "optB88-vdW": [-0.34, -2.0, -2.25, -2.51], "RPBE": [-0.4, -2.07, -2.32, -2.57]}, "agreement": "The functionals agree on the sign at 300 °C, where they differ by up to 0.34 eV, or 16% of its mean size."}}, "decomposition_in_the_gas": {"method": "Single points in Gaussian bases in our DFT code, on PBE0-D3(BJ) structures, for the single steps that a search with the learned potential OrbMol-v2 found likeliest. Saddles have transition-state theory's rates, and bonds that break without one a ceiling, from rejoining at every collision. The rates are for 10 Pa of the vapour in 100 Pa of N2, and are forward ones alone, so less is lost where the products rejoin. Surfaces, chains and routes of several steps aren't counted, and can be far faster. Against 5 measured rates of silanes' and aluminium alkyls' eliminations at high pressure, the rates were off by a mean factor of 18.1 in ωB97M-V, 19.8 in PBE0-D3(BJ) and 86.0 in r²SCAN-D4. As free-energy barriers, in ωB97M-V, 8 differences between them of over 0.2 eV (0.68 on average) were 29% off, and 100% had the right sign. So ωB97M-V missed our pass mark (tenfold, with differences under 50% off and 85% right in sign). No transition metal's rate was checked, nor the slowing at low pressure. These rates aren't in the simulation.", "Rh(C2H4)2(acac)": {"fastest_at_400_°C": "Rh(C2H4)2(acac) → Rh(C2H4)(acac) + C2H4", "log10 of a ceiling on the calculated channels' forward rate per second at 200, 300 and 400 °C": {"ωB97M-V": [1.4, 4.4, 6.1], "PBE0-D3(BJ)": [0.0, 3.3, 5.5], "r²SCAN-D4": [-1.6, 2.0, 4.5], "ωB97M(2)": [-1.4, 2.2, 4.6], "CCSD(T)": [-1.0, 2.5, 4.9]}}, "N2H4": {"fastest_at_400_°C": "N2H4 → 2 NH2", "doubts": ["The total lacks N2H4 → NHNH + H2, which has no rate but may be faster."], "log10 of a ceiling on the calculated channels' forward rate per second at 200, 300 and 400 °C": {"ωB97M-V": [-16.7, -11.6, -8.0], "PBE0-D3(BJ)": [-16.1, -11.1, -7.6], "r²SCAN-D4": [-13.5, -9.0, -5.9], "ωB97M(2)": [-16.8, -11.7, -8.1], "CCSD(T)": [-15.6, -10.7, -7.3]}}}}, "simulated_growth": {"about": "Simulated every 25 °C. Growth is the metal's atoms a nm² in the last cycle, and counts from 0.15. It's unlimited, as in chemical vapour deposition, if it's over 30 or if a dose of the precursor by itself still deposits over a quarter as much after 200 to 1,900 s of it, on the shared steps, which lack any traps or routes that this cycle's add. That deposit may then still be changing, by tenfold or more. What one reactant deposits otherwise is named at about that share, and etching is a net loss of the metal. Such rates assume an endless supply of gas. Self-limited growth needn't be saturated, since the cycle may clear the residues that stop a reactant by itself. A window is where growth is self-limited, the metal's share of the deposit is within 9 at.% of the film's, the precursor doesn't go on depositing with its residues, and no foreign solid is named. One is named only if it's favoured at the end of every dose (in unlimited growth, of the precursor's), among the elements and the incomplete set of compounds, nearly all binary, that were calculated. The face also has to hold over one atom a nm² of each of its foreign elements, even if only in whole ligands, so a solid may be favoured within a window too. Of several, the one that gains most for each of its atoms is named, though another may be more stable. Where the cycles swing, and no solid passes that test in all of them, one that passes it in over half of them is named. All four functionals put every checked deposition from a halide, a carbonyl or RuO4 too far uphill, by about half of its enthalpy's mean size, so a lack of growth, or etching, may be false even where they agree.", "doubt": "The precursor's carbon has no sink in the model's main runs, so any that stays shuts the face, and limits the growth by assumption. A lack of deposition by the precursor alone, or a window's upper end, is therefore no sign that it's stable. In the other limit, if its carbon can also become graphite with no barrier, which may be too easy, the precursor alone first goes on depositing at 175 °C in rev-vdW-DF2. Only bare C atoms and chains become graphite, so any other fragments can jam the face, and delay that by over 100 K. Whether rev-vdW-DF2 has a window rests on which adsorbates are assumed to crowd each other.", "rev-vdW-DF2": {"outcomes": {"50 to 350 °C": "no growth of Rh, with solid C favoured", "375 to 650 °C": "self-limited growth"}, "°C": [100, 150, 200, 250, 300, 350, 400], "Rh in a cycle": [0, 0, 0, 0, 0.01, 0.082, 0.55], "Rh from the precursor alone, with no sink for its carbon": [0, 0, 0, 0, 0, 0, 0], "Rh from the precursor alone, if its residues can form solids, and its carbon graphite, with no barrier": [0.0074, 0.067, 3.6, 60, 470, 2500, 12000], "C left in broken ligands by its first dose": [15, 15, 12, 10, 9.5, 9.2, 8.9], "at_350_°C_where_the_cycles_give_no_growth": {"left_on_each_nm2": {"C*": 6.5, "N*": 6.4, "CN*": 0.078}, "most_limiting_step": "C* + N* → CN*, in the dose and purge of N2H4. Its barrier on the bare face is 2.21 eV. Made ten times faster both ways, it raises the growth a few cycles later from 0.082 to 0.43, the most of 43 tried that pile up no residue. Over the last 20 of 200 more cycles the mean growth is 0.43 with that haste, and 0.082 without."}}, "r²SCAN+rVV10": {"outcomes": {"50 to 325 °C": "no growth of Rh, with solid C favoured", "350 to 400 °C": "no growth of Rh", "425 to 650 °C": "self-limited growth"}, "°C": [100, 150, 200, 250, 300, 350, 400], "Rh in a cycle": [0, 0, 0, 0, 0.0067, 0.029, 0.14], "Rh from the precursor alone, with no sink for its carbon": [0, 0, 0, 0, 0, 0, 0], "Rh from the precursor alone, if its residues can form solids, and its carbon graphite, with no barrier": [0, 0.011, 0.34, 6.9, 88, 840, 4500], "C left in broken ligands by its first dose": [15, 15, 15, 12, 10, 9.4, 9.0], "at_400_°C_where_the_cycles_give_no_growth": {"left_on_each_nm2": {"N*": 6.5, "C*": 6.2, "CN*": 0.16}, "most_limiting_step": "C* + N* → CN*, in the dose and purge of N2H4. Its barrier on the bare face is 2.33 eV. Made ten times faster both ways, it raises the growth a few cycles later from 0.14 to 0.44, the most of 42 tried that pile up no residue. Over the last 20 of 200 more cycles the mean growth is 0.44 with that haste, and 0.14 without."}}, "optB88-vdW": {"outcomes": {"50 to 350 °C": "no growth of Rh, with solid C favoured", "375 to 400 °C": "self-limited growth, with solid C favoured", "425 to 650 °C": "self-limited growth"}, "°C": [100, 150, 200, 250, 300, 350, 400], "Rh in a cycle": [0, 0, 0, 0, 0, 0.092, 0.61], "Rh from the precursor alone, with no sink for its carbon": [0, 0, 0, 0, 0, 0, 0], "Rh from the precursor alone, if its residues can form solids, and its carbon graphite, with no barrier": [0.0072, 0.27, 6.8, 160, 1400, 8300, 35000], "where_the_layer_swings_from_cycle_to_cycle_so_that_the_last_ones'_mean_is_given": "350 °C", "C left in broken ligands by its first dose": [15, 15, 12, 11, 10, 9.4, 9.0], "at_350_°C_where_the_cycles_give_no_growth": {"left_on_each_nm2": {"C*": 6.6, "N*": 4.8}}}, "RPBE": {"outcomes": {"50 to 650 °C": "no growth of Rh"}, "°C": [100, 150, 200, 250, 300, 350, 400], "Rh in a cycle": [0, 0, 0, 0, 0, 0, 0.005], "Rh from the precursor alone, with no sink for its carbon": [0, 0, 0, 0, 0, 0, 0], "Rh from the precursor alone, if its residues can form solids, and its carbon graphite, with no barrier": [0, 0, 0, 0, 0, 0, 0], "C left in broken ligands by its first dose": [0.1, 0.082, 0.064, 0.041, 0.039, 0.039, 0.039], "at_400_°C_where_the_cycles_give_no_growth": {"left_on_each_nm2": {"N*": 1.0, "C*": 0.87}, "most_limiting_step": "C* + N* → CN*, in the dose and purge of N2H4. Its barrier on the bare face is 2.14 eV. Made ten times faster both ways, it raises the growth a few cycles later from 0.005 to 0.01, the most of 39 tried that pile up no residue. Over the last 20 of 200 more cycles the mean growth is 0.011 with that haste, and 0.005 without."}}, "rev-vdW-DF2, if every adsorbate crowds every other": {"50 to 375 °C": "no growth of Rh, with solid C favoured", "400 to 450 °C": "self-limited growth, with solid C favoured", "475 to 650 °C": "self-limited growth"}}, "one_simulated_cycle": {"about": "Cycle 20 of rev-vdW-DF2's simulation at 400 °C, on each nm². Only the largest amounts are given.", "doses": [{"dose": "Rh(C2H4)2(acac)", "gases_given_off_less_taken_up": {"H2(g)": 3.8, "CO(g)": 1.1, "Rh(C2H4)2(acac)(g)": -0.55, "N2(g)": 0.48, "C2H4(g)": 0.18}, "left_after_its_purge": {"C*": 7.8, "N*": 2.7}}, {"dose": "N2H4", "gases_given_off_less_taken_up": {"H2(g)": 180000, "N2H4(g)": -88000, "N2(g)": 88000, "NH3(g)": 49, "HCN(g)": 3.5, "NHNH(g)": 0.062}, "left_after_its_purge": {"C*": 4.3, "N*": 3.7}}]}, "simulated_window_up_to_400_°C": {"rev-vdW-DF2": "375 to 400 °C", "r²SCAN+rVV10": "none", "optB88-vdW": "none", "RPBE": "none", "agreement": "The functionals disagree on whether there is one.", "rev-vdW-DF2, if every adsorbate crowds every other": "none", "what the precursor's own deposition leaves of each window if its carbon can also become graphite with no barrier": {"rev-vdW-DF2": "none"}, "caveat": "Within rev-vdW-DF2's window, a long dose of the precursor by itself favours solid C. It might go on decomposing on that solid, which the model can't show, so a real window may end far lower.", "solids_within_a_cycle": "At 400 °C rev-vdW-DF2 favours solid C after Rh(C2H4)2(acac), by 0.66 eV an atom. The model keeps such atoms on top, for another dose to remove, so a real film may be less pure, or that solid.", "self-limited growth, without the window's other conditions": {"rev-vdW-DF2": "375 to 400 °C", "r²SCAN+rVV10": "none", "optB88-vdW": "375 to 400 °C", "RPBE": "none"}}}